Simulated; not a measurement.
{"formula": "IrZn2Ga", "space_group": "P6_3/mmc", "property": "relaxed structure and formation energy", "method": {"name": "r²SCAN", "program": "dft", "known_error": "On alloys and other crystals with few anions or none in our tests, it missed measured formation enthalpies by 0.05 eV per atom and volumes by 1.5% on average. Its competing phases and elements may have used any of our builds. Put on one zero, their energies agreed within 0.13 meV per atom in nine of ten, but about one magnetic run in fifty ended in another state."}, "notes": ["A learned potential took the relaxation's first steps, and DFT finished it. No distortion of lower symmetry was looked for, except any that an order of spins or orbitals brings, so the crystal may be unstable against one.", "The values with spin–orbit coupling rest on a further run, with no atom moved. All the others leave it out.", "The hull is built from a list of measured and predicted phases of these elements, in the same method. Most of those were relaxed by a learned potential and then loosely by DFT, which in a few left the potential's cell as it was.", "In our tests the cohesive energies of 22 transition metals missed by 0.4 eV per atom on average, and a compound carries its elements' errors in proportion.", "The states at the Fermi level are averaged over about 0.1 eV.", "The formation energy is relative to fcc Ir, hcp Zn and α-Ga.", "Our list of phases has no other structure of this formula, so none was compared."], "structure": {"cell": {"a": 4.205, "c": 8.02}, "sites": [["Ir", "2c", "1/3", "2/3", 0.25], ["Zn", "4f", "1/3", "2/3", 0.5742], ["Ga", "2b", 0, 0, 0.25]], "relaxed_in": "r²SCAN", "before_relaxation": {"source": "a calculated one from the Alexandria database", "space_group": "P6_3/mmc", "cell": {"a": 4.247, "c": 8.155}, "sites": [["Ir", "2c", "1/3", "2/3", 0.25], ["Zn", "4f", "1/3", "2/3", 0.5723], ["Ga", "2b", 0, 0, 0.25]]}}, "values": {"formation_energy_eV_per_atom": -0.327, "energy_above_hull_meV_per_atom": 28, "cohesive_energy_eV_per_atom": 3.55, "band_gap_eV": 0.0, "states_at_fermi_level_per_eV_per_atom": 0.46, "unenhanced_sommerfeld_coefficient_mJ_per_K2_per_mol_of_atoms": 1.08, "density_g_per_cm3": 10.62, "volume_Å3_per_atom": 15.35, "magnetic_order": "none", "formation_energy_with_spin_orbit_eV_per_atom": -0.321, "band_gap_with_spin_orbit_eV": 0.0, "states_at_fermi_level_with_spin_orbit_per_eV_per_atom": 0.45, "dimensions_of_bonding": 3, "is_polar": false, "nearest_neighbours_Å": {"Ir–Ga": 2.43, "Ir–Zn": 2.6}, "neighbours": {"Ir": "3 Ga at 2.43 Å and 8 Zn (2 at 2.60 and 6 at 2.81 Å)", "Zn": "4 Ir (1 at 2.60 and 3 at 2.81 Å), 4 Zn (3 at 2.70 and 1 at 2.82 Å) and 3 Ga at 2.81 Å", "Ga": "3 Ir at 2.43 Å and 6 Zn at 2.81 Å"}, "lowest_mixture_of_other_formulas": [{"formula": "IrZnGa2", "space_group": "P4_2/mnm", "share_of_atoms": 0.417, "formation_energy_eV_per_atom": -0.432, "structure_is_from": "our own calculations"}, {"formula": "Ir4Zn9Ga2", "space_group": "P-1", "share_of_atoms": 0.312, "formation_energy_eV_per_atom": -0.326, "structure_is_from": "our own calculations"}, {"formula": "Ir3Zn10", "space_group": "Cm", "share_of_atoms": 0.271, "formation_energy_eV_per_atom": -0.266, "structure_is_by_analogy": true}], "energy_above_that_mixture_meV_per_atom": 28}, "notes_on_the_results": {"notes": ["No lower state came from starting with parallel or opposed spins."]}, "run_times": {"relaxation_and_ground_state": ["The learned potential PET-MAD, first guess at the structure, which DFT may not use (8 atoms): 10 s on 4 vCPUs (Intel Xeon).", "r²SCAN single point, 9 runs (8 atoms): from 6 s (500 k-points, light settings) to 12 s (864 k-points) on 4 vCPUs (AMD EPYC), summing to 82 s.", "r²SCAN single point, 3 runs (16 atoms, spin-polarised, light settings): from 9 s (243 k-points) to 15 s (250 k-points) on 16 vCPUs (AMD EPYC), summing to 37 s.", "r²SCAN relaxation (8 atoms, 405 k-points, 6 steps): 13 s on 4 vCPUs (AMD EPYC).", "r²SCAN single point with band energies (8 atoms, 500 k-points, bands at 158 k-points): 14 s on 4 vCPUs (AMD EPYC).", "r²SCAN single point with density of states (8 atoms, 196 k-points, 1,568-point k-mesh for the density of states): 11 s on 4 vCPUs (AMD EPYC).", "r²SCAN+SOC single point with density of states (8 atoms, 196 k-points, 1,568-point k-mesh for the density of states): 16 s on 16 vCPUs (AMD EPYC).", "Together these used 23 vCPU-minutes."]}}